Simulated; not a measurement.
{"film": "amorphous In–Ga–Zn oxide (In:Ga:Zn = 3:2:1)", "defect": "an oxygen vacancy", "method": "Plane-wave PAW DFT in VASP 6.6.1, with the potentials In_d, Ga_d_GW, Zn, O and H, at 450 eV, in a periodic amorphous cell of about 72 metal atoms, made self-consistent at the one k-point (¼, ¼, ¼). Each run begins with a rough one in PBEsol, which in a charged cell gives a BRMIX warning, as it starts from neutral atoms. Every run is a single point at a structure that r²SCAN relaxed in our DFT code, in a cell that a learned potential had quenched. A defect's structure is a minimum from a search about one site. It needn't be the lowest there, nor its charge the stable one. The cell has one defect for about 100 O, and a uniform background cancels any charge. Its O are matched to the perfect film's by the least movement, which also names any vacant site, and a distance from the defect is from the nearest of that site and its H. r²SCAN and LAK are meta-GGAs, and HSE06 is a screened hybrid. A shift is a core electron's binding energy, as XPS sees it, less its element's mean in the perfect cell. An initial-state shift has no hole, and is that of the depth of r²SCAN's 1s level, for the metals too. A shift with the hole comes from the cost in total energy of taking an electron from one atom's O 1s, In 3d, Ga 2p or Zn 2p shell and out of the cell, while the valence electrons relax, without spin, and the atoms and the other core electrons are held. That cost less the 1s level's depth is set against its mean over eight O, or two atoms of that metal, drawn at random from the perfect cell, and the difference is added to the initial-state shift. A defect's cell is aligned with the perfect one on the levels of the half of the atoms that lie furthest from the defect. The atoms described are any hydroxyl's O, the nearest metal to any H on metal and, where electrons are trapped, the nearby metal or pair of metals whose spheres gain most s electrons in r²SCAN. Beside an H, those must also match the metals that hold the electrons in our DFT code. If that leaves no O or no metal, the most changed one is added, which is that within 4 Å whose 1s level the defect moves most, up or down. In, Ga and Zn count as bonded to O within 2.65, 2.35 and 2.5 Å, and to H within 2.45, 2.2 and 2.25, and H to O within 1.3.", "film's_making": "The film is modelled by 8 cubic, periodic and stoichiometric cells of 174 atoms, with no surface and no hydrogen of their own. A learned potential cooled each from a melt, at 10 K/ps from 1,900 to 700 K, at no pressure. r²SCAN relaxed the cells to zero pressure, though a cube keeps a shear stress of about 1 GPa, and aged them: it put a vacancy (neutral, and +2) or a proton at each O, or a hydride beside each metal atom, relaxed, undid that and relaxed again, and kept any form that was over 0.04 eV lower with no O–O or metal–metal bond. A wider search can still find lower ones. A sputtered or ALD film isn't made so, and its structure may differ.", "known_errors": "An initial-state shift can have the wrong sign beside a defect: in our first 450 or so defects, r²SCAN's hole added 0.4 to 1.0 eV at a hydroxyl, and took 0.3 to 1.0 eV from a metal with trapped electrons, 0.2 ± 0.1 from a hydride's metal and 0.1 ± 0.2 from an O beside a vacancy. Beside a charged defect that was alone, with no free carriers, the shifts would be roughly 0.2 eV higher for each positive charge and lower for each negative one, which can be 100% of them, and that isn't added. The few drawn atoms leave the zero of the shifts with a hole unsure by about 0.04 eV, or 8% of a shift of 0.5 eV. In five defects' cells, a cutoff of 600 eV or four k-points moved r²SCAN's shifts by at most 0.01 eV, or 2% of their mean size. Between gases, such shifts were within about 5% of those of PySCF with all electrons, though each metal had only two or three gases. No larger cell was tried, and no second code has repeated a film.", "lab_check": "Against hydroxyls' measured O 1s shifts in eight crystalline hydroxides and oxyhydroxides, r²SCAN's were 14% (0.16 eV) off on average, mostly too small, which passes our bar of 25%. LAK's and HSE06's were 12% off. In amorphous InGaZnO₄, ZnGa₂O₄ and ZnAl₂O₄, seven separations of O 1s from a metal's line, less the same in that metal's own oxide, were 92% (0.23 eV) off in r²SCAN, which misses that bar, though the sources themselves scatter by 0.1 to 0.3 eV. The shifts of metal–metal bonds in GaSe and InSe had the right sign and were 33% too small, but are too few for a test. No shift at a vacancy or a hydride was checked.", "series": "XPS shifts: oxygen vacancies in amorphous In–Ga–Zn oxide (In:Ga:Zn = 3:2:1)", "cell": {"name": "cell 7, site 111", "atoms_with_no_defect": "In36 Ga24 Zn12 O102", "side_Å": 13.07, "film's_density_g/cm³": 6.15}, "charge": "+2", "metals_about_the_vacant_site_in_the_perfect_film": "In2Ga", "atoms_within_4_Å_of_the_defect_or_described_below,_by_their_numbers_in_this_cell,_xyz_in_Å": "the vacant site: 0.00 0.00 0.00; Ga 38: 0.06 2.00 -0.50; O 155: -0.14 0.79 -1.90; In 22: 0.15 0.31 2.34; In 19: 0.22 -1.34 -2.00; O 162: 0.79 2.06 1.22; O 116: -2.30 -1.47 0.47; O 140: 2.20 0.01 1.69; O 141: 1.82 -2.06 -0.54; O 100: 0.20 -1.82 2.37; O 157: -1.90 0.88 2.38; O 90: -1.47 3.00 -0.03; O 113: -1.82 -1.35 -2.47; In 0: 2.34 -2.05 1.71; O 91: 1.27 3.03 -1.39; Ga 44: -3.00 -1.90 -1.18; Ga 39: 3.07 1.67 1.46; In 13: -1.52 -3.03 1.71", "about_this_form": ["A wider search in r²SCAN has since found a lower form at this site and charge."], "atoms": [{"line": "O 1s of atom 155", "is": "the most changed O within 4 Å", "neighbours_(and_how_many_O_each_metal_has)": "Ga at 1.86 Å (4 O), In at 2.16 Å (5 O), In at 2.46 Å (6 O)", "from_the_defect_Å": 2.06, "in_the_perfect_film": "Ga at 2.07 Å (5 O), In at 2.13 Å (6 O), In at 2.16 Å (6 O), In at 2.27 Å (6 O)", "moved_from_there_Å": 0.59, "initial-state_shift_in_r²SCAN_eV": 0.3, "of_which_the_change_from_the_perfect_film_eV": 0.93, "shift_with_the_hole_eV": {"r²SCAN": 0.12, "LAK": 0.17, "HSE06": 0.12}}, {"line": "In 3d of atom 22", "is": "the most changed metal within 4 Å", "neighbours": "O at 2.12, 2.13, 2.13, 2.17 and 2.18 Å; nearest metal Zn at 2.99 Å", "from_the_defect_Å": 2.37, "in_the_perfect_film": "O at 2.15, 2.16, 2.19, 2.20, 2.23 and 2.29 Å; nearest metal Ga at 3.07 Å", "moved_from_there_Å": 0.23, "initial-state_shift_in_r²SCAN_eV": 0.18, "of_which_the_change_from_the_perfect_film_eV": 0.67, "shift_with_the_hole_eV": {"r²SCAN": 0.17, "LAK": 0.16, "HSE06": 0.18}}], "other_atoms_within_4_Å": {"columns": "the atom (and its neighbours), its distance from the defect in Å, its initial-state shift in r²SCAN, and the change in that from the perfect film, in eV", "rows": ["Ga 38 (4 O, was 5 O) 2.06 0.19 0.62", "In 19 (5 O, was 6 O) 2.42 0.65 0.55", "O 162 (In2Ga2) 2.52 0.53 0.71", "O 116 (In2Ga) 2.77 -0.04 0.28", "O 140 (In2Ga) 2.77 -0.18 0.62", "O 141 (In3Ga) 2.81 1.07 0.43", "O 100 (In4) 2.99 0.37 0.29", "O 157 (In3Zn) 3.17 -0.22 0.21", "O 90 (In2GaZn) 3.34 0.36 0.24", "O 113 (In2Ga) 3.35 0.06 0.46", "In 0 (6 O) 3.54 0.19 0.28", "O 91 (In2Ga) 3.57 -0.55 0.37", "Ga 44 (4 O) 3.74 -0.26 0.20", "Ga 39 (5 O) 3.79 0.05 0.29", "In 13 (5 O) 3.79 0.23 0.18"]}, "initial-state_shifts_in_r²SCAN_of_the_cell's_101_O": {"mean_change_from_the_perfect_film_of_the_10_within_4_Å_eV": 0.45, "greatest_eV": {"here": 1.07, "at_the_same_sites_in_the_perfect_film": 0.68}, "number_over_+0.8_eV": {"here": 1, "at_the_same_sites_in_the_perfect_film": 0}}, "rough_addition_to_the_shifts_beside_the_defect_if_it_were_alone,_with_no_background_or_free_carriers,_as_a_point_charge_in_the_film's_calculated_static_permittivity_eV": 0.37, "mean_seconds_for_one_hole_on_16_vCPUs,_with_the_last_two_starting_from_r²SCAN's_orbitals": {"the start in PBEsol": 374, "r²SCAN": 786, "LAK": 936, "HSE06": 4363}, "run_times": ["r²SCAN ground state, with core levels and field gradients, in VASP, 2 runs (173 to 174 atoms): 879 to 1,096 s each on 16 vCPUs (Intel Xeon).", "single points with a core hole in r²SCAN, then LAK, then HSE06, in VASP, 2 runs (173 atoms): 3,639 to 9,285 s each on 16 vCPUs (Intel Xeon).", "LAK ground state, with core levels and field gradients, in VASP (173 atoms): 765 s on 16 vCPUs (Intel Xeon).", "HSE06 ground state, with core levels and field gradients, in VASP (173 atoms): 4,145 s on 16 vCPUs (AMD EPYC)."]}